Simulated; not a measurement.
{"formula": "Ce4Co2Sn5", "space_group": "C2/m", "property": "Bader charges", "method": {"name": "r²SCAN, with Bader's analysis of the density", "program": "our DFT code", "known_error": "In our tests on over 100 crystals, our DFT code's and VASP's mean charges of an element differed by 0.01 e in the median, and by about 0.3 e at most, in perchlorates, where our DFT code's match a calculation with all the electrons."}, "notes": ["Sites are numbered by element in the order of the structure's list, and are given only where an element's atoms differ by 0.05 e or more.", "A Bader charge is not an oxidation state: in a salt it's usually smaller, and in an alloy it also counts how the atoms share the space.", "Our own script averages the atoms' charges, and gives any maximum of the density on a bond between two like atoms of a non-metal or metalloid to those atoms.", "Electrons between the atoms, as in an electride, count as an atom's unless the density has a maximum there.", "The values leave out spin–orbit coupling.", "The remaining notes are on the crystal's structure and ground state.", "r²SCAN leaves the 4f electron of trivalent Ce at the Fermi level, which can make an insulator a metal. A partly filled 4f shell has several states in r²SCAN, and a calculation can end in one that is up to 0.1 eV per atom above the lowest. r²SCAN puts the magnetic metals Cr, Fe and Co too low in energy beside many of their compounds, so one that has been made can seem unstable, most of all where that element is among its competing phases.", "r²SCAN can give a metal moments that are too large, or that the real one lacks, and can choose the wrong order."], "caution": "The crystal's structure or ground state is in some doubt; see the notes after the results.", "values": {"mean_charges_e": {"Ce": 1.33, "Co": -0.51, "Sn": -0.86}, "charges_of_unlike_sites_e": {"Sn1": -0.64, "Sn2": -0.63, "Sn3": -1.21}, "mean_basin_volumes_Å3": {"Ce": 23.9, "Co": 16.6, "Sn": 30.5}}, "structure": {"cell": {"a": 14.241, "b": 4.553, "c": 11.079, "beta": 128.37}, "sites": [["Ce", "4i", 0.0666, 0, 0.7221], ["Ce", "4i", 0.3319, 0, 0.7178], ["Co", "4i", 0.231, 0, 0.1474], ["Sn", "2a", 0, 0, 0], ["Sn", "4i", 0.3482, 0, 0.0225], ["Sn", "4i", 0.3754, 0, 0.4499]], "relaxed_in": "r²SCAN", "starting_structure": "a calculated one from the Materials Project"}, "ground_state": {"method": "r²SCAN", "program": "our DFT code", "energy_above_hull_meV_per_atom": 41, "magnetic_order": "antiferromagnetic", "kind_of_order_is_decided_in_this_method": false}, "notes_on_the_results": {"notes": ["The remaining notes are on the crystal's structure and ground state.", "The magnetic order is undecided, since the lowest states are too close to rank with confidence.", "In its magnetic order, a distortion strains the crystal by up to 0.3% and shifts atoms by up to 0.01 Å, which is averaged out in the structure that is given."]}, "run_times": {"this_property": ["Our DFT code, r²SCAN single point with Bader charges, with its SCF unconverged (22 atoms, 192 k-points, spin-polarised): 14 min on 16 vCPUs (AMD EPYC).", "Our DFT code, r²SCAN single point with Bader charges (22 atoms, 192 k-points, spin-polarised): 31 min on 32 vCPUs (AMD EPYC).", "Together these used 20 vCPU-hours."]}}